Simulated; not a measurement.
{"formula": "As2O5", "space_group": "P4_12_12", "property": "a calculation that gave no result", "of": {"calculation": "band gap's change with temperature"}, "method": {"name": "the non-adiabatic theory of Allen, Heine and Cardona, with r²SCAN's electrons and harmonic phonons from displaced atoms in a supercell", "program": "VASP 6.6.1, and our DFT code for the ground state and the response to a field"}, "notes": ["The remaining notes are on the crystal's structure and ground state.", "A measured crystal that otherwise matches it is reported with a distortion to a lower symmetry, which the calculated one lacks.", "The gap in r²SCAN is typically 20 to 30% too narrow, by our tests."], "structure": {"cell": {"a": 8.609, "c": 4.634}, "sites": [["As", "4a", 0.0978, 0.0978, 0], ["As", "4a", 0.7159, 0.7159, 0], ["O", "4a", 0.4444, 0.4444, 0], ["O", "8b", 0.0244, 0.7552, 0.6742], ["O", "8b", 0.1554, 0.264, 0.7692]], "relaxed_in": "r²SCAN", "starting_structure": "a measured one from the Crystallography Open Database"}, "ground_state": {"method": "r²SCAN", "program": "our DFT code", "energy_above_hull_meV_per_atom": 0, "magnetic_order": "none"}, "notes_on_the_results": {"notes": ["In VASP's runs for the vibrations, its electrons didn't reach self-consistency within our tolerance and number of steps."]}, "run_times": {"this_calculation": ["Our DFT code, r²SCAN single point, 8 runs (28 atoms): from 15 s (54 k-points) to 51 s (108 k-points) on 4 vCPUs (Intel Xeon), summing to 5.9 min.", "Our DFT code, r²SCAN DFPT permittivity and Born charges with their ground state (28 atoms, 54 k-points, further k-points of its own for the field's response): 47 s on 16 vCPUs (AMD EPYC).", "The learned potential PET-OMAD, relaxation, and quasi-harmonic phonons in supercells (28-atom unit cell): 5.2 min on 4 vCPUs (AMD EPYC).", "Our DFT code, r²SCAN single point with band energies, 7 runs (28 atoms, 24 k-points): from 10 s (bands at 31 k-points) to 27 s (bands at 30 k-points) on 16 vCPUs (Intel Xeon), summing to 2.0 min.", "The learned potential PET-MAD, relaxation, and quasi-harmonic phonons in supercells (28-atom unit cell): 9.5 min on 4 vCPUs (AMD EPYC)."]}}